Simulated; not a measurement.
{"formula": "MgZr3P4", "space_group": "P2/c", "property": "electric field gradients and quadrupole couplings", "method": {"name": "r²SCAN", "program": "dft", "known_error": "In our tests on 74 crystals, 83 quadrupole couplings of various elements lay typically 10% from the measured ones, and within 25% four times in five, though small ones can be far off."}, "notes": ["The gradients are for atoms at rest. Vzz is the tensor's principal value of largest size. A coupling is the size of eQVzz/h, for the isotope's tabulated quadrupole moment Q (Stone, IAEA, INDC(NDS)-0833, 2021). A site's number counts its element's sites in the structure's order."], "caution": "Some of these results are doubtful; see the notes after them.", "values": {"sites": {"Mg": {"Vzz_1e21_V_per_m2": -0.19, "asymmetry": 0.09, "Vzz_axis": "at 80° to its shortest bond (to P)", "isotope": "25Mg", "quadrupole_coupling_size_MHz": 0.933, "highest_NQR_line_MHz": 0.279}, "Zr1": {"Vzz_1e21_V_per_m2": 1.07, "asymmetry": 0.42, "isotope": "91Zr", "quadrupole_coupling_size_MHz": 4.55, "highest_NQR_line_MHz": 1.32}, "Zr2": {"Vzz_1e21_V_per_m2": 1.27, "asymmetry": 0.01, "isotope": "91Zr", "quadrupole_coupling_size_MHz": 5.39, "highest_NQR_line_MHz": 1.62}, "Zr3": {"Vzz_1e21_V_per_m2": 1.42, "asymmetry": 0.97, "isotope": "91Zr", "quadrupole_coupling_size_MHz": 6.02, "highest_NQR_line_MHz": 1.6}, "P1": {"Vzz_1e21_V_per_m2": -0.45, "asymmetry": 0.7}, "P2": {"Vzz_1e21_V_per_m2": 0.24, "asymmetry": 0.82}}}, "structure": {"cell": {"a": 6.506, "b": 7.506, "c": 6.482, "beta": 109.42}, "sites": [["Mg", "2e", 0, 0.1168, 0.25], ["Zr", "2e", 0, 0.6211, 0.25], ["Zr", "2f", 0.5, 0.3778, 0.25], ["Zr", "2f", 0.5, 0.8735, 0.25], ["P", "4g", 0.249, 0.3715, 0.4978], ["P", "4g", 0.2497, 0.1265, 0.0021]], "relaxed_in": "r²SCAN", "starting_structure": "a calculated one from the Alexandria database"}, "ground_state": {"method": "r²SCAN", "program": "dft", "energy_above_hull_meV_per_atom": 30, "magnetic_order": "none"}, "notes_on_the_results": {"notes": ["At Zr1, Zr2, Zr3, P1 and P2, a coarser mesh of k-points may change the gradient by up to a quarter, or by 0.04 × 10²¹ V/m² where it is small.", "Where the asymmetry is near 1, Vzz's sign and axis say little."]}, "run_times": {"this_property": ["r²SCAN single point with electric field gradients, 2 runs (16 atoms): 13 s (300 k-points) and 24 s (672 k-points) on 16 vCPUs (AMD EPYC)."]}}